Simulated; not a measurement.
{"property": "migration barrier of a dopant or an impurity", "host": "HfO2", "host_structure": "polar orthorhombic", "guest": "Sn", "defect": "interstitial Sn", "charge": 4, "unpaired_electrons": 0, "choice_of_charge": "A rough first look in r²SCAN tried the charges +4, +2 and 0. This one was taken as the lowest of those over part of the gap. It needn't be the stable one at a given Fermi level.", "definition": "The highest point of the lowest path that was found on which the guest can travel without end in at least one direction, counted from the defect's lowest form (a form is a relaxed local minimum), at a fixed charge and spin. As for diffusion in equilibrium, the path needn't pass through that form, though a guest that starts there has to get out of it first. The guest may take a host atom's site while that atom stays beside it (within 3.3 Å for the lowest form, unless the path has a lower one, and about 4.7 Å on the way, or 0.3 Å more in the larger cell). It leaves out the energy to form the defect, and any trapping at others.", "method": "Plane-wave PAW DFT in our DFT code, on the host's r²SCAN lattice, with the supercell fixed and all atoms free. Forms were relaxed from many starts and joined by climbing-image elastic bands, in r²SCAN at 420 eV, in 96 sites with one mean-value k-point. The search then went on from its low forms and hops in 288 sites with the Γ point. In all it took 104 relaxations and 71 bands in r²SCAN. r²SCAN's barrier is from single points on the deciding structures, at 520 eV with one mean-value k-point. HSE06's adds to each of those the change from r²SCAN to HSE06 in the 96-site cell, where both relaxed the forms and the bands. HSE06 had no search of its own. The barrier has no spin polarisation. Single points at 420 eV, with the searches' k-points, then tested the lowest form and the highest saddle against r²SCAN's triplet and, if that lay under 2.5 eV above, against a start with opposite spins. Warnings about magnetism can come from those. A charged cell has a uniform background, and no correction, which would nearly cancel in a barrier. There is no zero-point, thermal, spin–orbit or added dispersion term.", "known_errors": "Against measured barriers of interstitials, r²SCAN missed 13 in covalent semiconductors, mostly silicon, by 0.11 eV on average (at worst 0.75 too low); 5 of H, Li and He in TiO₂, SnO₂ and In₂O₃ by 0.42 eV on average (at worst 1.15 too low); and 10 loosely measured ones, most in nitrides, by 0.43 eV on average (at worst 1.15 too low). HSE06 did about as well. None was of a halogen or in HfO₂, ZrO₂ or Al₂O₃, and a measured barrier can include trapping or be along a harder direction. The search can miss a lower form or path. A second one, with other random starts and twice the effort, moved 3 of 97 barriers by over 0.1 eV. VASP, on the same structures, came within 0.02 eV of 18 r²SCAN barriers of closed-shell defects in hosts with a gap, on average, and 0.11 at worst.", "doubts": ["Some of these results are doubtful; see the notes after them."], "migration_barrier_eV": {"r2SCAN": 2.48, "HSE06": 2.61}, "r2SCAN_barrier_is_for_travel": "along [0 0 1]", "directions": {"about": "These are r²SCAN's as relaxed, and those by extent count from form A. Directions and planes are in the conventional cell, and stand for their equivalents, which together may span more dimensions than one path does. All but the lowest had a lighter search, and so are upper bounds.", "r2SCAN_barriers_by_extent_of_travel_eV": {"along [0 0 1]": 2.48, "within the (0 1 0) plane": 2.68, "in all three dimensions": 3.33}}, "path": {"about": "Structures and energies here are r²SCAN's as relaxed, before the final single points, and energies count from form A. A letter stands for all of a form's copies by symmetry, and a hop may be taken either way. Up to five of the lowest forms are listed, with those on the path. Other atoms than those named may lie well off their sites.", "forms": {"A": {"r2SCAN_energy_eV": 0.0, "is": "Sn between the sites. Nearest to the guest are 6 O at 1.96 to 2.05 Å."}, "B": {"r2SCAN_energy_eV": 0.32, "is": "Sn 0.7 Å from a site of Hf, with a displaced Hf atom 2.8 Å from it. Nearest to the guest are 6 O at 1.96 to 2.17 Å."}, "C": {"r2SCAN_energy_eV": 0.46, "is": "Sn 0.5 Å from a site of Hf, with a displaced Hf atom 2.9 Å from it. Nearest to the guest are 6 O at 1.97 to 2.19 Å."}, "D": {"r2SCAN_energy_eV": 0.74, "is": "Sn 0.4 Å from a site of Hf, with a displaced Hf atom 2.8 Å from it. Nearest to the guest are 6 O at 1.94 to 2.37 Å."}, "E": {"r2SCAN_energy_eV": 1.18, "is": "Sn between the sites. Nearest to the guest are 6 O at 1.95 to 2.12 Å."}}, "hops": [{"hop": 1, "between": ["A", "A"], "largest_moves": "Sn by 2.9 Å", "r2SCAN_energies_along_it_eV": [0.0, 0.6, 1.44, 1.68, 2.04, 2.31, 2.48, 1.58, 0.37, 0.0], "is_the_highest": true}], "a_sequence_of_hops_that_repeats": [1], "at_the_highest_saddle": "Nearest to the guest are 5 O at 1.94 to 2.09 Å."}, "r2SCAN_as_relaxed_by_sites_in_the_supercell_eV": {"96": 2.08, "288": 2.48, "96, for the larger cell's form and saddle": 2.08}, "structures": {"about": "The cells are the host's r²SCAN ones. The atoms are those within 4.5 Å of the guest, in Å from it, as r²SCAN relaxed them. The saddle needn't lie beside the lowest form.", "space_group": "Pca2_1 (29)", "conventional_cell_ang": [[5.246, 0.0, 0.0], [0.0, 5.03, 0.0], [0.0, 0.0, 5.059]], "supercell_ang": [[10.493, 0.0, 10.118], [10.493, 0.0, -10.118], [0.0, 15.091, -10.118]], "lowest_form": ["Sn 0.00 0.00 0.00", "O 1.35 1.01 -1.00", "O -1.23 -1.31 0.87", "O -0.35 -1.29 -1.52", "O 1.37 -1.19 0.92", "O -0.06 1.41 1.48", "O -1.36 1.31 -0.81", "Hf -2.78 -0.15 -0.08", "Hf 0.51 2.82 -0.23", "Hf 0.43 -2.85 -0.09", "Hf 0.85 0.03 2.79", "O 2.17 -1.39 -1.50", "Hf 0.87 -0.23 -2.92", "O 2.52 0.85 1.71", "Hf 3.18 -0.16 -0.16", "O -2.85 0.86 1.69", "O -0.12 1.49 -3.43", "O -0.58 -1.23 3.52", "O -1.30 -3.57 -0.93", "O -3.29 -1.58 -1.44", "O -0.19 -3.56 1.67", "Hf -1.89 2.54 2.34", "Hf -1.97 -2.57 2.39", "O -0.80 3.84 1.06", "O 1.83 3.53 1.09", "Hf -1.82 -2.56 -2.73", "Hf -1.88 2.48 -2.77", "O -3.74 -1.48 1.15", "O -0.66 3.86 -1.49", "O -0.77 -1.17 -4.00", "O 3.92 1.52 -0.93", "O 2.04 3.54 -1.47", "O -1.12 1.37 3.97", "O -4.13 0.90 -1.02", "O 2.08 -1.45 3.55", "O 2.55 0.82 -3.51", "O -2.74 0.78 -3.43"], "highest_saddle": ["Sn 0.00 0.00 0.00", "O -0.77 1.55 0.87", "O 0.82 -1.73 -0.34", "O -1.74 -1.14 -0.11", "O 0.64 1.19 -1.59", "O 1.89 0.65 0.62", "O -0.14 -1.11 2.20", "Hf 2.03 -0.45 -1.61", "Hf -1.98 -0.10 1.79", "O -1.87 0.77 -2.00", "O 0.10 -1.26 -2.62", "Hf -1.14 2.54 -1.34", "Hf 1.29 2.54 1.32", "Hf -0.93 -2.74 -1.34", "Hf 1.29 -2.82 1.37", "O -3.27 0.78 0.53", "O 3.20 -1.38 -0.25", "O 0.69 1.47 3.12", "O -0.50 -3.63 0.51", "O 0.17 3.73 -0.04", "Hf -3.61 -0.25 -1.31", "O 2.61 -1.61 2.40", "O -2.56 -1.68 -2.50", "Hf 1.60 -0.23 3.72", "Hf -1.34 -0.30 -3.83", "O -2.05 0.77 3.54", "O 3.47 0.77 -2.19", "O -2.85 -1.65 2.59", "Hf 3.98 -0.28 1.27", "O -2.47 3.41 -0.05", "O 2.82 -1.85 -2.75", "O 0.72 -3.70 -2.16", "O 2.82 3.35 -0.01", "O 0.05 3.66 -2.59"]}, "notes_on_the_results": {"doubts": ["r²SCAN's barrier changed by +0.41 eV from the smaller supercell to the larger, so it may not be converged in the cell's size."]}, "warnings_in_any_run_including_those_set_aside": {"cutoff_below_recommended": "The cutoff of 420 eV is below the recommended 500 eV.", "changed_orbitals": "An atom's p, d or f electrons moved to other orbitals or atoms between two SCF runs.", "neb_end_point": "The last end point has a residual force of 1.07 eV/Å, so the barrier from this end point is underestimated.", "lost_moment": "An atom or the cell lost its initial magnetic moment."}, "run_times": ["a first look at one charge, with several r²SCAN relaxations side by side, in our DFT code (97 atoms): 424 s on 16 vCPUs (AMD EPYC).", "a stretch of the search, which is many r²SCAN relaxations and elastic bands, in our DFT code, 5 runs (97 to 289 atoms): 887 to 7,164 s each on 16 vCPUs (AMD EPYC).", "r²SCAN single point, in our DFT code, 2 runs (97 atoms): 29 to 30 s each on 16 vCPUs (AMD EPYC).", "r²SCAN single point, at the higher cutoff and on the finer mesh, in our DFT code, 2 runs (289 atoms): 219 to 224 s each on 16 vCPUs (AMD EPYC).", "relaxations in r²SCAN and then in HSE06, in our DFT code (97 atoms): 145 s on 16 vCPUs (AMD EPYC).", "elastic bands in r²SCAN and then in HSE06, with their ends' relaxations, in our DFT code (97 atoms): 1,281 s on 16 vCPUs (AMD EPYC).", "HSE06 single point, in our DFT code (97 atoms): 84 s on 16 vCPUs (AMD EPYC).", "r²SCAN single points that test a closed shell against spin-polarised states, in our DFT code, 3 runs (97 to 289 atoms): 95 to 365 s each on 16 vCPUs (AMD EPYC)."]}